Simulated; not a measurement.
{"formula": "KAg2PS4", "space_group": "I-42m", "property": "infrared spectrum", "method": {"name": "r²SCAN, from the harmonic vibrations at Γ and the Born charges", "program": "dft", "known_error": "In our tests of r²SCAN on 200 measured infrared and Raman lines of 41 crystals, half of the frequencies were within 1.6% and nine in ten within 7%, soft ones worst, but no intensity was compared with a measurement."}, "notes": ["By symmetry, the optical modes are 2A1 + 2B1, seen in Raman spectra alone; 4B2 + 6E, seen in both Raman and infrared spectra; and A2, seen in neither.", "Only a few kinds of bond are examined in naming a mode's motion, so it may also stretch others.", "The lines are at their harmonic, transverse frequencies. Stability away from Γ wasn't calculated. Intensities are areas, averaged over directions and for a mole of the formula as it's written. A relative one has the largest as 100, and is null where symmetry forbids the line. Brackets give the direction of the field that is absorbed. Only the main shares of the kinetic energy are given.", "The remaining notes are on the crystal's structure and ground state.", "r²SCAN puts Cu's and Ag's filled d levels too high, so such a compound's gap is typically 0.6 to 1.1 eV too narrow, and can close."], "values": {"infrared_active_lines": 10, "strongest_line_cm-1": 522, "its_intensity_km_per_mol": 988, "total_intensity_km_per_mol": 2213, "highest_polar_longitudinal_frequency_cm-1": 546, "lines": [{"frequency_cm-1": 22, "symmetry": "B1", "relative_intensity": null, "raman_active": true, "kinetic_energy": "Ag 100%"}, {"frequency_cm-1": 41, "symmetry": "E (⊥ c)", "relative_intensity": 1, "raman_active": true, "kinetic_energy": "S 48%, K 26%, Ag 24%"}, {"frequency_cm-1": 62, "symmetry": "B2 (∥ c)", "relative_intensity": 3, "raman_active": true, "kinetic_energy": "Ag 47%, S 31%, K 18%"}, {"frequency_cm-1": 79, "symmetry": "E (⊥ c)", "relative_intensity": 0, "raman_active": true, "kinetic_energy": "Ag 96%"}, {"frequency_cm-1": 116, "symmetry": "B2 (∥ c)", "relative_intensity": 11, "raman_active": true, "kinetic_energy": "K 72%, S 22%"}, {"frequency_cm-1": 140, "symmetry": "E (⊥ c)", "relative_intensity": 25, "raman_active": true, "kinetic_energy": "K 55%, S 31%"}, {"frequency_cm-1": 162, "symmetry": "E (⊥ c)", "relative_intensity": 1, "raman_active": true, "kinetic_energy": "S 65%, Ag 19%", "motion": "stretches Ag–S"}, {"frequency_cm-1": 186, "symmetry": "A1", "relative_intensity": null, "raman_active": true, "kinetic_energy": "S 100%", "motion": "bends PS₄ groups"}, {"frequency_cm-1": 212, "symmetry": "A2", "relative_intensity": null, "raman_active": false, "kinetic_energy": "S 100%", "motion": "turns PS₄ groups"}, {"frequency_cm-1": 261, "symmetry": "B1", "relative_intensity": null, "raman_active": true, "kinetic_energy": "S 100%", "motion": "bends PS₄ groups"}, {"frequency_cm-1": 263, "symmetry": "B2 (∥ c)", "relative_intensity": 3, "raman_active": true, "kinetic_energy": "S 78%, P 21%", "motion": "bends PS₄ groups"}, {"frequency_cm-1": 288, "symmetry": "E (⊥ c)", "relative_intensity": 9, "raman_active": true, "kinetic_energy": "S 83%", "motion": "bends PS₄ groups"}, {"frequency_cm-1": 414, "symmetry": "A1", "relative_intensity": null, "raman_active": true, "kinetic_energy": "S 100%", "motion": "stretches P–S symmetrically"}, {"frequency_cm-1": 497, "symmetry": "B2 (∥ c)", "relative_intensity": 71, "raman_active": true, "kinetic_energy": "P 62%, S 37%", "motion": "stretches P–S antisymmetrically"}, {"frequency_cm-1": 522, "symmetry": "E (⊥ c)", "relative_intensity": 100, "raman_active": true, "kinetic_energy": "P 60%, S 40%", "motion": "stretches P–S antisymmetrically"}]}, "structure": {"cell": {"a": 6.632, "c": 8.247}, "sites": [["K", "2a", 0, 0, 0], ["Ag", "4d", 0, 0.5, 0.25], ["P", "2b", 0, 0, 0.5], ["S", "8i", 0.1813, 0.1813, 0.3601]], "relaxed_in": "r²SCAN", "starting_structure": "a measured one from the Crystallography Open Database"}, "ground_state": {"method": "r²SCAN", "program": "dft", "energy_above_hull_meV_per_atom": 0, "magnetic_order": "none"}, "notes_on_the_results": {"notes": ["The Born charges, as means over directions and each element's atoms, are 1.25 for K, 1.14 for Ag, 3.00 for P and −1.63 for S. A line's dipole needn't follow from the mean Born charges, since their principal values run from −2.63 to −1.09 for S."]}, "run_times": {"this_property": ["r²SCAN DFPT Γ-point phonons, permittivity and Born charges with their ground state (8 atoms, 5×5×5 k-mesh, further k-points of its own for the field's response): 24 s on 16 vCPUs (AMD EPYC)."]}}